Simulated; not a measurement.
{"film": "amorphous Ga–Zn oxide (Ga:Zn = 5:1)", "defect": "one added O", "method": "Plane-wave PAW DFT in our DFT code, at the one k-point (¼, ¼, ¼) and at the film's own fixed lattice. r²SCAN found the structures, with the middle of a smooth cutoff at 330 eV in the searches and then at 540 eV. HSE06, DD-PBE0 and HISS are single points at those structures, at 510 eV. DD-PBE0 has 1/ε∞ = 0.309 of exact exchange, by the film's calculated ε∞, and HISS is a double range-separated hybrid. An even number of electrons was relaxed without spin, and then tested for a lower magnetic state in r²SCAN, but in the hybrids only at a peroxide's saddles with a narrow gap. \"HSE06, relaxed\" is no single point, but has each structure converged again in HSE06. At each charge DFT relaxed starting structures about the site. Where a first round of those gave a form of the wanted sort, with an even number of electrons, a learned potential proposed more. The lowest form of that sort was taken, which needn't be the lowest in the cell. Where hops were searched, it then settled, step by step, into any lower minimum that it reaches with its charge kept, either over less than 0.2 eV or, if that minimum is no hop away, by a way no higher than its lowest hop. The film wasn't annealed about it. At −2 the added O is an oxide ion like the rest, and is taken to be the one that is left over when all O are matched to the perfect film's sites by the least movement. At 0 two O are bonded, as a peroxide. The first starts lay within about 3.5 Å of the chosen O, and were followed wherever they relaxed to. The charge −1, which has one hole within 4.2 Å of the added O, was searched from their forms. A single hole counts as trapped if two atoms have at least 0.45 of its spin in r²SCAN, by Hirshfeld's moments. r²SCAN tends to spread a hole, and to distort the film too little about it. It may find none where a hybrid would, and the hybrids' single points may bind one too weakly. That, or a missed form, would make the correlation energy U too low. So a hole was also relaxed in HSE06 directly, with the metals pushed back from one O near the defect, and the spin set there. It began from r²SCAN's lowest minimum, or from the form with no hole, and r²SCAN's starts may include its result. In \"HSE06, relaxed\", levels and comparisons between sites take the lower of the two forms, unless that hole went over 4.2 Å away. Where it's over 0.1 eV the lower, those comparisons leave out the other methods' values that involve this charge, as a film's means always do. They leave out those values in every method where HSE06's hole didn't stay at the defect, and r²SCAN's lies over 0.2 eV above one that spread or went elsewhere. A formation energy has the Fermi level at the same method's conduction edge, counts O from ½O₂ at rest, and has Kumagai and Oba's correction for a charge's images. A level (q/q′) is the Fermi level at which those charges' lowest forms tie. Unless they say otherwise, levels are counted from the same method's conduction edge in the perfect cell, with its atoms at rest, so a positive one is in the band. The valence edge is that cell's highest filled level, and a level under it means that the holes would rather be in the band. Two charges' forms may lie at different places, and what is calculated from both then includes the energy of that move. A site that has no such form, as one that traps nothing, has no value. Two sites that lead to one form count once. Each quantity is over the sites that have it in all the methods shown, if there are at least four, and a method that lacks over a fifth of its sites isn't shown. Any groups are by the metals about the defect's anion, or for a level or a filling about the O that was taken out.", "film's_making": "The film is modelled by 8 cubic, periodic and stoichiometric cells of 174 atoms, with no surface and no hydrogen of their own. A learned potential cooled each from a melt, at 10 K/ps from 1,900 to 700 K, at no pressure. r²SCAN relaxed the cells to zero pressure, though a cube keeps a shear stress of about 1 GPa, and aged them: it put a vacancy (neutral, and +2) or a proton at each O, or a hydride beside each metal atom, relaxed, undid that and relaxed again, and kept any form that was over 0.04 eV lower with no O–O or metal–metal bond. A wider search can still find lower ones. A sputtered or ALD film isn't made so, and its structure may differ.", "known_errors": {"levels": "At 30 sites of ten such defects in three compositions, r²SCAN's search was repeated with up to twice the starts and other random shakes. Of their 55 forms, 51 kept their energy within 0.05 eV. The other four differed by 0.3 to 0.5 eV (20 to 35% of r²SCAN's mean gap), two each way, so a search can miss a lower form. In cells four times as large, relaxed again in r²SCAN at the lower cutoff and with no new search, 55 formation energies moved by 0.13 eV, and 39 levels by 0.12 (root mean squares; both about 9% of that gap). Those of charged added O, of two holes and of two trapped electrons moved by up to 0.5. At the same structures, 16 r²SCAN levels differed in VASP by 0.04 eV, and 47 formation energies by 0.08 (root mean squares; 3 and 6% of that gap). From each method's conduction edge, 27 two-electron levels of added O, and of N, F or Cl in an O's place, lay on average 0.60 eV higher in r²SCAN than in the RPA with G₀W₀'s edge, and 0.42 higher in HSE06 (20 and 14% of G₀W₀'s gap). DD-PBE0's and HISS's differed from the RPA's by 2 and 4% of it (root mean squares)."}, "lab_check": {"levels": "No energy or level of this defect in an amorphous film was compared with a measurement, so those and their trends with composition are unchecked. We found no sound measured energy of a peroxide of In, Ga or Zn. In crystals, the enthalpies of making Li₂O₂, SrO₂ and BaO₂ from their metals' oxides and O₂ were compared with measured ones, at 298 K and with r²SCAN's harmonic modes. HSE06's were too high by 0.29 eV for each added O (a root mean square; 49% of their size), which misses our bar of 0.2 eV, DD-PBE0's by 49%, HISS's by 41% and r²SCAN's by 27%. HSE06's changes between metals were off by 17% of the measured changes, within our bar of 50%. HSE06's gap of amorphous InGaZnO₄ is 21% under measured ones, and DD-PBE0's and HISS's are 8 to 9% over."}, "density_g/cm³": 5.2, "sites": "16 in 8 cells, each an O that was chosen at random, apart from its cell's others", "of_which_are_in_a_lower_form_of_their_cell,_to_which_the_defect_led,_and_needn't_be_typical": 1, "of_which_had_their_hops_searched,_and_so_could_settle_lower": 16, "mean_gap_eV": {"r²SCAN": 2.2, "HSE06": 3.4, "DD-PBE0": 4.72, "HISS": 4.39, "HSE06, relaxed": 3.44}, "sites_with_a_form_from_r²SCAN's_search,_by_charge": {"0": 16, "−1": 16, "−2": 16}, "sites_with_both_even_charges,_by_the_stablest_at_the_conduction_edge": {"r²SCAN": {"−2": 16}, "HSE06": {"−2": 16}, "DD-PBE0": {"−2": 16}, "HISS": {"−2": 16}, "HSE06, relaxed": {"−2": 16}}, "the level (0/−2) from the conduction edge, in eV": {"sites": 16, "mean": {"r²SCAN": -1.49, "HSE06": -1.71, "DD-PBE0": -2.26, "HISS": -2.14, "HSE06, relaxed": -1.73}, "standard_deviation": {"r²SCAN": 0.19, "HSE06": 0.18, "DD-PBE0": 0.19, "HISS": 0.2, "HSE06, relaxed": 0.18}, "least": {"r²SCAN": -1.82, "HSE06": -2.04, "DD-PBE0": -2.58, "HISS": -2.46, "HSE06, relaxed": -2.05}, "most": {"r²SCAN": -1.06, "HSE06": -1.31, "DD-PBE0": -1.89, "HISS": -1.79, "HSE06, relaxed": -1.33}}, "the level (0/−1) from the conduction edge, in eV": {"sites": 16, "mean": {"HSE06, relaxed": -1.34}, "standard_deviation": {"HSE06, relaxed": 0.31}, "least": {"HSE06, relaxed": -1.84}, "most": {"HSE06, relaxed": -0.68}}, "the level (−1/−2) from the conduction edge, in eV": {"sites": 14, "mean": {"HSE06, relaxed": -2.14}, "standard_deviation": {"HSE06, relaxed": 0.19}, "least": {"HSE06, relaxed": -2.43}, "most": {"HSE06, relaxed": -1.8}}, "the level (0/−2) over the valence edge, in eV": {"sites": 16, "mean": {"r²SCAN": 0.71, "HSE06": 1.69, "DD-PBE0": 2.46, "HISS": 2.25, "HSE06, relaxed": 1.71}, "standard_deviation": {"r²SCAN": 0.18, "HSE06": 0.2, "DD-PBE0": 0.21, "HISS": 0.22, "HSE06, relaxed": 0.2}, "least": {"r²SCAN": 0.3, "HSE06": 1.26, "DD-PBE0": 2.03, "HISS": 1.87, "HSE06, relaxed": 1.3}, "most": {"r²SCAN": 1.1, "HSE06": 2.06, "DD-PBE0": 2.79, "HISS": 2.55, "HSE06, relaxed": 2.08}}, "the level (0/−1) over the valence edge, in eV": {"sites": 16, "mean": {"HSE06, relaxed": 2.1}, "standard_deviation": {"HSE06, relaxed": 0.31}, "least": {"HSE06, relaxed": 1.57}, "most": {"HSE06, relaxed": 2.75}}, "the level (−1/−2) over the valence edge, in eV": {"sites": 14, "mean": {"HSE06, relaxed": 1.29}, "standard_deviation": {"HSE06, relaxed": 0.21}, "least": {"HSE06, relaxed": 0.93}, "most": {"HSE06, relaxed": 1.63}}, "the correlation energy U, which is the second electron's level less the first's, in eV": {"sites": 16, "mean": {"HSE06, relaxed": -0.78}, "standard_deviation": {"HSE06, relaxed": 0.36}, "least": {"HSE06, relaxed": -1.63}, "most": {"HSE06, relaxed": -0.17}}, "the formation energy at charge 0, in eV": {"sites": 16, "mean": {"r²SCAN": 1.01, "HSE06": 1.18, "DD-PBE0": 1.16, "HISS": 1.12, "HSE06, relaxed": 1.17}, "standard_deviation": {"r²SCAN": 0.23, "HSE06": 0.23, "DD-PBE0": 0.24, "HISS": 0.27, "HSE06, relaxed": 0.23}, "least": {"r²SCAN": 0.54, "HSE06": 0.73, "DD-PBE0": 0.74, "HISS": 0.67, "HSE06, relaxed": 0.72}, "most": {"r²SCAN": 1.33, "HSE06": 1.57, "DD-PBE0": 1.57, "HISS": 1.65, "HSE06, relaxed": 1.57}}, "the formation energy at charge −1, in eV": {"sites": 14, "mean": {"HSE06, relaxed": -0.16}, "standard_deviation": {"HSE06, relaxed": 0.3}, "least": {"HSE06, relaxed": -0.57}, "most": {"HSE06, relaxed": 0.56}}, "the formation energy at charge −2, in eV": {"sites": 13, "mean": {"r²SCAN": -1.97, "HSE06": -2.24, "DD-PBE0": -3.35, "HISS": -3.16, "HSE06, relaxed": -2.29}, "standard_deviation": {"r²SCAN": 0.4, "HSE06": 0.41, "DD-PBE0": 0.42, "HISS": 0.43, "HSE06, relaxed": 0.41}, "least": {"r²SCAN": -2.45, "HSE06": -2.73, "DD-PBE0": -3.86, "HISS": -3.67, "HSE06, relaxed": -2.77}, "most": {"r²SCAN": -0.93, "HSE06": -1.19, "DD-PBE0": -2.33, "HISS": -2.16, "HSE06, relaxed": -1.24}, "HSE06's_mean_by_the_metals": {"Ga2Zn": "-2.16 at 6 sites", "Ga3": "-2.32 at 5 sites"}}}